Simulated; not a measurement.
{"formula": "Ni2V2O7", "space_group": "C2/m", "property": "band gap and magnetic moments under pressure", "method": {"name": "r²SCAN+U (U = 2.4 eV on Ni and 1 eV on V), from cells of slightly less and more volume with the shape and atoms relaxed, at 0 K", "program": "dft", "known_error": "In our tests of r²SCAN on nine mostly stiff crystals without moments, the gap's dE/d ln V was on average 1.0 eV from the measured one and its dE/dP 7 meV per GPa, though a soft crystal's error per GPa can be many times that, and those tests say nothing of a magnet's slopes."}, "notes": ["The remaining notes are on the crystal's structure and ground state.", "In our tests on oxides of divalent Mn or Ni, the gap in r²SCAN with a U was mostly too narrow, by up to 1.8 eV.", "r²SCAN+U can choose the wrong magnetic order, or give one to a crystal that really has none."], "structure": {"cell": {"a": 6.245, "b": 8.577, "c": 4.94, "beta": 101.1}, "sites": [["Ni", "4g", 0, 0.317, 0], ["V", "4i", 0.249, 0, 0.3936], ["O", "2c", 0, 0, 0.5], ["O", "4i", 0.4181, 0, 0.7247], ["O", "8j", 0.2311, 0.1675, 0.2061]], "relaxed_in": "r²SCAN+U (U = 2.4 eV on Ni and 1 eV on V)", "starting_structure": "a calculated one from the Open Quantum Materials Database"}, "values": {"gap_slope_with_pressure_meV_per_GPa": -17.1, "gap_slope_with_log_volume_eV": 2.26, "least_direct_gap_slope_with_log_volume_eV": 2.18, "log_moment_slope_with_log_volume": 0.05, "hydrostatic_bulk_modulus_GPa": 133}, "ground_state": {"method": "r²SCAN+U", "program": "dft", "energy_above_hull_meV_per_atom": 51, "band_gap_eV": 2.28, "magnetic_order": "antiferromagnetic"}, "notes_on_the_results": {"notes": ["With 2% less and more volume (steps of 0.02 in ln V), and the shape and atoms relaxed, in the same magnetic order, the pressure changes by +2.77 and −2.54 GPa, which is a bulk modulus of 133 GPa. Each 1% of volume changes a by 0.33%, b by 0.47% and c by 0.24%, and the angles too.", "The r²SCAN+U gap changes by −46 meV when squeezed and by +45 meV when stretched, so dE/d ln V is 2.26 eV and dE/dP is −17.1 meV per GPa.", "The least direct gap changes by −43 meV when squeezed and by +45 meV when stretched, so its dE/d ln V is 2.18 eV and its dE/dP is −16.4 meV per GPa.", "The integral of the spin density's size, which is 0.36 μB per atom, changes by −0.11% when squeezed and by +0.10% when stretched, so d ln m/d ln V is 0.05.", "The remaining notes are on the crystal's structure and ground state.", "The crystal lies 51 meV per atom above another structure of this formula, a measured one (COD 9007601) in space group P2_1/c."]}, "run_times": {"this_property": ["r²SCAN+U relaxation in a fixed cell, 9 runs (22 atoms, 147 k-points, spin-polarised): from 22 s (2 steps) to 56 s (6 steps) on 16 vCPUs (AMD EPYC), summing to 5.4 min.", "r²SCAN+U single point with band energies, 3 runs (22 atoms, 147 k-points, bands at 57 k-points, spin-polarised): 24 to 77 s each on 16 vCPUs (AMD EPYC), summing to 2.1 min.", "Together these used 2.0 vCPU-hours."]}}